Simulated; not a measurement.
{"formula": "Pt3CuAl", "space_group": "Cmcm", "property": "orbital make-up of the electronic states", "method": {"name": "r²SCAN, with Löwdin's projections of the states", "program": "our DFT code", "known_error": "In our tests on 61 crystals, our DFT code and VASP agreed within 0.05 eV on a centre and 1 point on a share nine times in ten, but another choice of orbitals often changes a share by 10 to 60% of itself, and typically moves a centre by 0.1 eV, or by 0.3 for an early metal's d and 0.7 for a metal's p."}, "notes": ["Our DFT code projects the states on free atoms' orbitals, made orthogonal by Löwdin's method, and our own script averages over energy, so counts and shares are approximate.", "A shell's centre is the mean energy of the middle 80% of its filled states, over all its element's atoms, and its marks are the means around their 10% and 90% points. Its count includes its share of the bonds, so a formally empty shell has one too.", "Energies are from the Fermi level, and states are counted down to −12 eV, or −17 for Al 3p. A shell may have gaps between its marks, so its centre is a mean and needn't be a level. Weight in a distant band can pull a mark far out, and the centre too.", "Densities of states are of both spins, and are converged to about 5%, except beside narrow peaks and in dips. Those at the Fermi level are averaged over about 0.1 eV, so beside a steep edge they take in its tail.", "The rest of the states lies in shells that aren't named, such as most elements' outer s, or in no orbital, as between the atoms. Most metals' empty p shells aren't projected on, so their neighbours' counts and shares take in part of that weight.", "These states are calculated without spin–orbit coupling, which would split Pt 5d."], "values": {"filled_shells": {"Pt 5d": {"electrons_per_atom": 9.1, "centre_eV": -3.48, "lower_mark_eV": -5.9, "upper_mark_eV": -1.1}, "Cu 3d": {"electrons_per_atom": 9.7, "centre_eV": -2.66, "lower_mark_eV": -4.7, "upper_mark_eV": -1.2}, "Al 3p": {"electrons_per_atom": 2.2, "centre_eV": -4.83, "lower_mark_eV": -7.7, "upper_mark_eV": -1.3}}, "states_at_the_fermi_level_per_eV_per_atom": 0.38, "mean_states_per_eV_per_atom_in_ranges_from_the_fermi_level": {"−1.5 to 0 eV": 0.88, "−0.3 to 0 eV": 0.4, "0 to 0.3 eV": 0.35, "0 to 1.5 eV": 0.28}, "shares_at_the_fermi_level_percent": {"Pt 5d": 59, "Al 3p": 11, "Cu 3d": 10, "the rest": 20}, "states_at_the_fermi_level_per_eV_per_atom_of_its_element": {"Pt 5d": 0.37, "Cu 3d": 0.2, "Al 3p": 0.2}}, "structure": {"cell": {"a": 3.969, "b": 17.893, "c": 3.961}, "sites": [["Pt", "4c", 0, 0.0573, 0.25], ["Pt", "4c", 0, 0.2498, 0.25], ["Pt", "4c", 0, 0.4414, 0.25], ["Cu", "4c", 0, 0.8478, 0.25], ["Al", "4c", 0, 0.6525, 0.25]], "relaxed_in": "r²SCAN", "starting_structure": "a calculated one from the Alexandria database"}, "ground_state": {"method": "r²SCAN", "program": "our DFT code", "energy_above_hull_meV_per_atom": 12, "magnetic_order": "none"}, "notes_on_the_results": {"notes": ["Within 1.5 eV of the Fermi level the density of states, per eV and atom and averaged over about 0.1 eV, is highest (1.47) at the lower end of that range. Within 1.5 eV of the Fermi level it is lowest (0.22) at +1.05 eV."]}, "run_times": {"this_property": ["Our DFT code, r²SCAN single point with density of states (10 atoms, 9×9×9 k-mesh, 17×17×17 k-mesh for the density of states): 43 s on 16 vCPUs (AMD EPYC)."]}}